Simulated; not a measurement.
{"formula": "WMo2PtN", "space_group": "P4/mmm", "property": "electric field gradients and quadrupole couplings", "method": {"name": "r²SCAN", "program": "dft", "known_error": "In our tests on 74 crystals, 83 quadrupole couplings of various elements lay typically 10% from the measured ones, and within 25% four times in five, though small ones can be far off."}, "notes": ["The gradients are for atoms at rest. Vzz is the tensor's principal value of largest size. A coupling is the size of eQVzz/h, for the isotope's tabulated quadrupole moment Q (Stone, IAEA, INDC(NDS)-0833, 2021).", "Spin–orbit coupling is left out, which can move the gradients at and beside W and Pt. In our tests it moved some heavy elements' by next to nothing, and Bi's in Bi₂Se₃ by over half.", "We haven't compared a gradient at W with measurement, so the known error doesn't cover it."], "caution": "Some of these results are doubtful; see the notes after them.", "values": {"sites": {"W": {"Vzz_1e21_V_per_m2": -28.2, "asymmetry": 0.0}, "Mo": {"Vzz_1e21_V_per_m2": -8.81, "asymmetry": 0.16, "isotope": "95Mo", "quadrupole_coupling_size_MHz": 4.69, "highest_NQR_line_MHz": 1.4}, "Pt": {"Vzz_1e21_V_per_m2": null}, "N": {"Vzz_1e21_V_per_m2": -0.35, "asymmetry": 0.0, "Vzz_axis": "along c (towards a neighbouring W)", "isotope": "14N", "quadrupole_coupling_size_MHz": 0.174, "highest_NQR_line_MHz": 0.131}}}, "structure": {"cell": {"a": 4.086, "c": 4.075}, "sites": [["W", "1a", 0, 0, 0], ["Mo", "2e", 0, 0.5, 0.5], ["Pt", "1c", 0.5, 0.5, 0], ["N", "1b", 0, 0, 0.5]], "relaxed_in": "r²SCAN", "starting_structure": "a calculated one from the Alexandria database"}, "ground_state": {"method": "r²SCAN", "program": "dft", "energy_above_hull_meV_per_atom": 126, "magnetic_order": "none"}, "notes_on_the_results": {"notes": ["In 10²¹ V/m², Vzz comes out as −0.63 (asymmetry 0.00) at Pt. That isn't given as a value, since it's what is left of large parts that cancel, on which our codes have disagreed.", "By Löwdin's projections, N's p orbital along the axis of Vzz holds 1.40 electrons, and the two across it 1.38 each on average. These counts move charge from anions to cations, so they compare only between sites with like neighbours, and to about 0.03 electron. In our tests an imbalance of under 0.2 electron followed the gradient poorly.", "At W and Mo, a coarser mesh of k-points may change the gradient by up to a quarter, or by 0.04 × 10²¹ V/m² where it is small."]}, "run_times": {"this_property": ["r²SCAN single point with electric field gradients, 2 runs (5 atoms): 13 s (2,662 k-points) and 26 s (5,488 k-points) on 4 vCPUs (AMD EPYC).", "r²SCAN single point (5 atoms, 1,296 k-points): 11 s on 4 vCPUs (AMD EPYC).", "Together these used 3.3 vCPU-minutes."]}}